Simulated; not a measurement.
{"formula": "ZrCoIn", "space_group": "P-62m", "property": "a calculation that gave no result", "of": {"calculation": "magnetocrystalline anisotropy", "settings": {"functional": "r2SCAN", "self-consistent": false}}, "method": {"name": "magnetocrystalline anisotropy, for the crystal as relaxed in r²SCAN", "program": "dft"}, "notes": ["The remaining notes are on the crystal's structure and ground state.", "r²SCAN puts the magnetic metals Cr, Fe and Co too low in energy beside many of their compounds, so one that has been made can seem unstable, most of all where that element is among its competing phases.", "r²SCAN can give a metal moments that are too large, or that the real one lacks, and can choose the wrong order."], "caution": "The crystal's structure or ground state is in some doubt; see the notes after the results.", "structure": {"cell": {"a": 7.387, "c": 3.376}, "sites": [["Zr", "3f", 0.3991, 0, 0], ["Co", "1a", 0, 0, 0], ["Co", "2d", "1/3", "2/3", 0.5], ["In", "3g", 0.7327, 0, 0.5]], "relaxed_in": "r²SCAN", "starting_structure": "a calculated one from the Alexandria database"}, "ground_state": {"method": "r²SCAN", "program": "dft", "energy_above_hull_meV_per_atom": 60, "magnetic_order": "ferrimagnetic", "kind_of_order_is_decided_in_this_method": false}, "notes_on_the_results": {"notes": ["The anisotropy is not settled, since the spins' response to spin–orbit coupling comes out unstable. An unstable response may be the method's fault, or the calculated collinear order may be no minimum.", "The remaining notes are on the crystal's structure and ground state.", "Another structure of this formula, one from Alexandria in space group Pmma, lies 10 meV per atom below the crystal.", "The magnetic order is undecided, since most of the net moment is that of Co spins, alone or in chains or layers, on which the other spins' couplings largely cancel, and no order was obtained that differs only in that these alternate."]}, "run_times": {"this_calculation": ["r²SCAN single point with force-theorem magnetic anisotropy, stopped by an error, 3 runs (9 atoms, 275 k-points, spin-polarised): 31 to 91 s each on 16 vCPUs, summing to 2.9 min."]}}